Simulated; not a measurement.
{"film": "amorphous In–Ga–Zn oxide (In:Ga:Zn = 10:1:1)", "defect": "an oxygen vacancy", "method": "Plane-wave PAW DFT in VASP 6.6.1, with the potentials In_d, Ga_d_GW, Zn, O and H, at 450 eV, in a periodic amorphous cell of about 72 metal atoms, made self-consistent at the one k-point (¼, ¼, ¼). Each run begins with a rough one in PBEsol, which in a charged cell gives a BRMIX warning, as it starts from neutral atoms. Every run is a single point at a structure that r²SCAN relaxed in our DFT code, in a cell that a learned potential had quenched. A defect's structure is a minimum from a search about one site. It needn't be the lowest there, nor its charge the stable one. The cell has one defect for about 100 O, and a uniform background cancels any charge. Its O are matched to the perfect film's by the least movement, which also names any vacant site, and a distance from the defect is from the nearest of that site and its H. r²SCAN and LAK are meta-GGAs, and HSE06 is a screened hybrid. A quadrupole coupling, as NMR sees it, is C_Q = eQV_zz/h, where V_zz is the largest principal value in size of the electric field gradient at the nucleus, with the atoms at rest and no spin. η is that tensor's asymmetry, from 0 to 1, and near 1 the sign of C_Q means little. Q is 2.85783 for ²H, −25.58 for ¹⁷O, 772 for ¹¹⁵In, 107 for ⁷¹Ga and 122 for ⁶⁷Zn, in mb (Pyykkö, Mol. Phys. 116, 1328, 2018), the last good to 8%. The cores are frozen, so their polarisation is left out. The atoms described are any H, any hydroxyl's O, the nearest metal to any H on metal and, where electrons are trapped, the nearby metal or pair of metals whose spheres gain most s electrons in r²SCAN. Beside an H, those must also match the metals that hold the electrons in our DFT code. If that leaves no O or no metal, the most changed one is added, which is that within 4 Å whose 1s level the defect moves most, up or down. In, Ga and Zn count as bonded to O within 2.65, 2.35 and 2.5 Å, and to H within 2.45, 2.2 and 2.25, and H to O within 1.3.", "film's_making": "The film is modelled by 7 cubic, periodic and stoichiometric cells of 177 atoms, with no surface and no hydrogen of their own. A learned potential cooled each from a melt, at 30 K/ps from 1,900 to 700 K, at no pressure. Most compositions were cooled more slowly, but those like this one then tend to crystallise. 1 more of this film's cells was dropped for beginning to crystallise. r²SCAN relaxed the cells to zero pressure, though a cube keeps a shear stress of about 1 GPa, and aged them: it put a vacancy (neutral, and +2) or a proton at each O, or a hydride beside each metal atom, relaxed, undid that and relaxed again, and kept any form that was over 0.04 eV lower with no O–O or metal–metal bond. A wider search can still find lower ones. A sputtered or ALD film isn't made so, and its structure may differ.", "known_errors": "Against PySCF's r²SCAN with all electrons in 11 small molecules, the gradients at In, Ga and Zn were on average 10 to 12% too small with the usual potentials, and 2 to 4% with semicore ones, which free the next s and p shells. With either they were about 4% too small at O, and 3% too large at H. In four cells of amorphous InGaZnO₄, semicore potentials raised In's by 10%, Ga's by 9% and Zn's by 4%. No value here is corrected for that. In five defects' cells with the usual potentials, a cutoff of 600 eV or four k-points moved an element's in r²SCAN by under 1% on average. No larger cell was tried, and no second code has repeated a film.", "lab_check": "Against seven measured couplings of Zn, Ga and O in crystalline oxides and hydroxides, r²SCAN's median miss was 20%, which misses our bar of 15%, LAK's 20% and HSE06's 18%. r²SCAN's were 20 to 26% too small at three Ga, 43% at the one Zn, and up to 17% too large at three O. With semicore potentials, which we tried afterwards, its median miss was 18%. We found none at In or H, or in a film.", "series": "Quadrupole couplings: oxygen vacancies in amorphous In–Ga–Zn oxide (In:Ga:Zn = 10:1:1)", "cell": {"name": "cell 2, site 141", "atoms_with_no_defect": "In60 Ga6 Zn6 O105", "side_Å": 13.31, "film's_density_g/cm³": 6.57}, "charge": "+2", "metals_about_the_vacant_site_in_the_perfect_film": "In3", "atoms_within_4_Å_of_the_defect_or_described_below,_by_their_numbers_in_this_cell,_xyz_in_Å": "the vacant site: 0.00 0.00 0.00; O 170: -0.97 0.15 -1.28; In 3: -1.30 -0.78 1.70; In 8: 0.94 0.01 -2.14; O 136: -0.08 0.93 2.29; In 15: 1.10 2.03 0.96; O 115: 0.48 -1.81 1.74; O 116: 1.86 -1.68 -1.32; O 84: 2.59 0.51 1.33; O 97: -0.84 2.92 0.16; O 148: -2.95 0.17 0.74; In 50: 1.14 -2.89 0.14; In 41: -1.40 2.22 -1.79; In 9: -3.05 -0.48 -1.35; In 40: 1.85 -0.67 2.91; O 137: 0.46 1.95 -2.98; O 112: 1.77 3.23 -0.60; O 139: 2.93 0.92 -2.24", "nuclei": [{"nucleus": "¹⁷O of atom 136", "is": "the most changed O within 4 Å", "neighbours_(and_how_many_O_each_metal_has)": "Ga at 1.88 Å (4 O), In at 2.09 Å (5 O), In at 2.18 Å (5 O), In at 2.58 Å (6 O)", "from_the_defect_Å": 2.48, "in_the_perfect_film": "Ga at 1.85 Å (4 O), In at 2.10 Å (6 O), In at 2.18 Å (6 O)", "moved_from_there_Å": 0.22, "in_the_perfect_film_in_r²SCAN": {"C_Q_MHz": 2.61, "η": 0.79}, "C_Q_MHz": {"r²SCAN": 3.3, "LAK": 3.1, "HSE06": 3.46}, "η": {"r²SCAN": 0.53, "LAK": 0.49, "HSE06": 0.55}}, {"nucleus": "¹¹⁵In of atom 15", "is": "the most changed metal within 4 Å", "neighbours": "O at 2.09, 2.09, 2.16, 2.18 and 2.28 Å; nearest metal In at 3.36 Å", "from_the_defect_Å": 2.5, "in_the_perfect_film": "O at 2.10, 2.11, 2.18, 2.19, 2.38 and 2.59 Å; nearest metal In at 3.34 Å", "moved_from_there_Å": 0.33, "in_the_perfect_film_in_r²SCAN": {"C_Q_MHz": -244, "η": 0.3}, "C_Q_MHz": {"r²SCAN": 286, "LAK": 282, "HSE06": 304}, "η": {"r²SCAN": 0.91, "LAK": 0.92, "HSE06": 0.9}}], "other_atoms_within_4_Å": {"columns": "the atom (and its neighbours), its distance from the defect in Å, C_Q in MHz in the perfect film in r²SCAN, the same here in r²SCAN, LAK and HSE06, and η here in r²SCAN", "rows": ["O 170 (In3, was In3Zn) 1.62 1.42 3.98 3.70 4.24 0.94", "In 3 (5 O, was 6 O) 2.28 187 362 357 380 0.55", "In 8 (5 O) 2.34 371 124 123 134 0.89", "O 115 (In3) 2.55 3.71 4.85 4.41 5.14 0.31", "O 116 (In3) 2.83 5.02 4.98 4.50 5.31 0.80", "O 84 (In3) 2.96 4.01 4.42 4.07 4.72 0.71", "O 97 (In4) 3.04 2.78 3.63 3.42 3.77 0.55", "O 148 (In4) 3.05 3.23 3.24 2.98 3.49 0.88", "In 50 (4 O) 3.11 259 171 168 181 0.67", "In 41 (5 O, was 6 O) 3.17 -182 185 183 194 0.61", "In 9 (6 O, was 5 O) 3.37 -133 93 92 100 0.15", "In 40 (6 O, was 5 O) 3.52 -125 -109 -107 -115 0.21", "O 137 (In4) 3.59 -1.44 1.31 1.34 1.31 0.90", "O 112 (In4) 3.73 -2.75 -2.53 -2.37 -2.64 0.52", "O 139 (In3, was In4) 3.80 -2.95 4.23 -3.89 4.58 0.97"]}, "run_times": ["r²SCAN ground state, with core levels and field gradients, in VASP, 2 runs (176 to 177 atoms): 630 to 693 s each on 16 vCPUs (Intel Xeon).", "LAK ground state, with core levels and field gradients, in VASP (176 atoms): 924 s on 16 vCPUs (Intel Xeon).", "HSE06 ground state, with core levels and field gradients, in VASP (176 atoms): 4,724 s on 16 vCPUs (Intel Xeon)."]}